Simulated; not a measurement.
{"formula": "Ga2O3", "space_group": "C2/m", "property": "relaxed structure and ground state", "method": {"name": "B3LYP", "program": "dft", "in_general": "The crystal is relaxed with density functional theory in a plane-wave PAW code, using B3LYP, a hybrid functional that was fitted to molecules, with a fifth of exact exchange, with spin. DFT starts from a learned potential's guess (PET-MAD or PET-OMat) where that lies near the starting structure, and from the starting structure too where the guess goes far. A few collinear magnetic orders are tried wherever a moment survives, and the relaxation keeps the starting symmetry unless such an order lowers it. All this is at 0 K, for perfectly ordered crystals, without zero-point energy, spin–orbit coupling, a Hubbard U or long-range dispersion forces. Here r²SCAN relaxes each crystal first and searches its magnetic orders. B3LYP then relaxes it again on a coarser k-mesh, and its energy is corrected to the usual mesh by the change that r²SCAN shows between the two. In HSE06, where we tested it, that leaves an error of about 2 meV per atom in an insulator, and up to 20 in a metal. Where both functionals give a crystal no moments and a gap of over 0.15 eV, and r²SCAN shows that the coarser mesh displaces its structure, that is corrected in the same way."}, "values": {"volume_Å3_per_atom": 10.81, "density_g_per_cm3": 5.76, "formation_energy_eV_per_atom": -2.003, "band_gap_eV": 4.24, "least_direct_gap_eV": 4.24, "magnetic_order": "none"}, "structure": {"cell": {"a": 12.402, "b": 3.068, "c": 5.852, "beta": 103.81}, "sites": [["Ga", "4i", 0.0895, 0, 0.2932], ["Ga", "4i", 0.3416, 0, 0.1865], ["O", "4i", 0.1609, 0, 0.6085], ["O", "4i", 0.1743, 0, 0.0664], ["O", "4i", 0.4961, 0, 0.7582]], "relaxed_in": "B3LYP", "starting_structure": "a measured one from the Crystallography Open Database", "before_relaxation": {"space_group": "C2/m", "cell": {"a": 12.214, "b": 3.037, "c": 5.798, "beta": 103.83}, "sites": [["Ga", "4i", 0.0905, 0, 0.2946], ["Ga", "4i", 0.3413, 0, 0.186], ["O", "4i", 0.1645, 0, 0.6098], ["O", "4i", 0.1733, 0, 0.0632], ["O", "4i", 0.4959, 0, 0.7566]]}}, "measured": ["Measured at 273 K: a = 12.214 Å, b = 3.037 Å, c = 5.798 Å and β = 103.83° (Åhman et al., Acta Crystallographica C, 1996; COD 2004987). The relaxed volume is 3.5% larger. In the measured cell, the relaxed fractional coordinates put every atom within 0.05 Å of its measured place."], "notes_on_the_results": {"notes": ["Relaxed Ga₂O₃: space group C2/m, 10 atoms in the primitive cell, 10.81 Å³ per atom, 5.76 g/cm³", "Neighbours: Ga1 has 4 O (3 at 1.85 and 1 at 1.88 Å) [GaO₄ tetrahedron, angles 106 to 119°]. Ga2 has 6 O at 1.95 to 2.11 Å [GaO₆ octahedron, angles 81 to 104°]. O1 has 3 Ga (1 at 1.85 and 2 at 1.95 Å). O2 has 4 Ga (1 at 1.88, 1 at 2.02 and 2 at 2.11 Å). O3 has 3 Ga (2 at 1.85 and 1 at 1.96 Å). The shortest Ga–Ga distance is 3.07 Å.", "Formation energy: −2.003 eV per atom, from α-Ga (space group Cmce) and O₂ molecules.", "Magnetism: no moments.", "r²SCAN had relaxed the crystal to 10.50 Å³ per atom.", "Band gap (B3LYP): 4.24 eV, direct, at Γ. On this structure r²SCAN's gap is 2.80 eV, from a point near k = (1, 0.1, −0.5) to Γ, and its least direct gap is 2.81 eV. Here k is in the reciprocal axes of the conventional cell."]}, "run_times": {"this_calculation": ["r²SCAN single point, 3 runs (10 atoms): from 2 s (36 k-points) to 13 s (96 k-points, spin-polarised) on 4 vCPUs (Intel Xeon), summing to 25 s.", "r²SCAN single point (10 atoms, 405 k-points): 2 s on one H100 GPU.", "r²SCAN relaxation (10 atoms, 96 k-points, 6 steps): 18 s on 4 vCPUs (Intel Xeon).", "B3LYP relaxation (10 atoms, 36 k-points, 6 steps): 49 s on 16 vCPUs (Intel Xeon).", "r²SCAN single point with band energies (10 atoms, 96 k-points, bands at 179 k-points): 14 s on 16 vCPUs (Intel Xeon).", "r²SCAN single point with band energies, 2 runs (10 atoms, 96 k-points): 5 s (bands at 34 k-points) and 7 s (bands at 15 k-points) on 4 vCPUs (Intel Xeon 6975P-C).", "B3LYP single point with band energies (10 atoms, 96 k-points, bands at 2 k-points): 46 min on 16 vCPUs (Intel Xeon).", "Together these used 13 vCPU-hours and 2 s of an H100."]}}